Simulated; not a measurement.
{"formula": "LiPdPSe4", "space_group": "I4/mcm", "property": "spin–orbit splittings at the band edges", "method": {"name": "r²SCAN with spin–orbit coupling", "program": "dft", "known_error": "In our tests on 11 semiconductors with no atom heavier than tellurium, r²SCAN's split-off energies were typically 5% under the measured ones (in Carrier and Wei, arXiv:cond-mat/0403409), while its gaps are usually too narrow, and its spin splittings have had only one test against measurement (Sakano et al., arXiv:1205.3005)."}, "notes": ["The bands, and so the gap, were made self-consistent with spin–orbit coupling, with no atom moved.", "The crystal has an inversion, which with time reversal keeps every level twofold, so no band's spins are split.", "Coordinates of k are in the reciprocal axes of the conventional cell."], "values": {"r²SCAN_gap_without_the_coupling_eV": 0.84, "r²SCAN_gap_with_the_coupling_eV": 0.85, "valence_top_at": "zone-boundary point k = (0, 0, 1)", "conduction_bottom_at": "zone-boundary point k = (0.5, 0.5, 0)", "valence_spin_splitting_meV": 0, "valence_spin_splitting_coefficient_α_eV_Å": 0, "conduction_spin_splitting_meV": 0, "conduction_spin_splitting_coefficient_α_eV_Å": 0}, "structure": {"cell": {"a": 7.349, "c": 13.031}, "sites": [["Li", "4a", 0, 0, 0.25], ["Pd", "4d", 0, 0.5, 0], ["P", "4b", 0, 0.5, 0.25], ["Se", "16l", 0.1611, 0.6611, 0.1385]], "relaxed_in": "r²SCAN", "starting_structure": "a calculated one from the Open Quantum Materials Database"}, "ground_state": {"method": "r²SCAN", "program": "dft", "energy_above_hull_meV_per_atom": 48, "magnetic_order": "none"}, "notes_on_the_results": {"notes": ["Without the coupling, neither edge is a threefold level that lies clear of the other bands, so no split-off energy is given.", "The remaining notes are on the crystal's structure and ground state.", "At its size, the gap in r²SCAN is typically 20 to 40% too narrow, by our tests, and can be under half the real one."]}, "run_times": {"this_property": ["r²SCAN+SOC single point with band energies (14 atoms, 75 k-points, with a search for the band edges over many further k-points): 31 s on 16 vCPUs (Intel Xeon)."]}}